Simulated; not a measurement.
{"formula": "KBiS2", "space_group": "R-3m", "property": "point defect", "of": {"defect": "F on S's site"}, "method": {"name": "HSE06 supercell at one k-point, with the atoms held where r²SCAN+rVV10 left them after a search in PBEsol, and corrected for its size", "program": "VASP 6.6.1, with our DFT code for the band gap and the permittivities, and pydefect 0.10.1 for the correction"}, "notes": ["Charges from +1 to −1 were calculated, in a supercell of 48 atoms whose images lie 11.3 Å apart. There, at one mean-value k-point, away from Γ, VASP relaxed 13 defect structures with PBEsol, and then, with r²SCAN+rVV10, the best at each charge that the defect held. A relaxation stops, often at its first step in the second functional, once it is predicted to gain under 4 meV more in the first or 8 meV in the second, and that gain is counted. One that runs out of steps may have up to 50 meV left. The size correction (after Kumagai and Oba) uses a static permittivity of 8 to 60 by axis.", "Only the nearest neighbours are listed, so longer bonds may be left out.", "The remaining notes are on the crystal's structure and ground state.", "Without spin–orbit coupling, the gap in r²SCAN+rVV10 of a compound of Pb, Bi or Po can be far wider than the real one, as it is in PbTe and Bi₂Te₃.", "With spin–orbit coupling a gap in r²SCAN+rVV10 is usually too narrow, so it needn't be nearer the real one than the gap without."], "caution": "Some of these results are doubtful; see the notes after them.", "structure": {"cell": {"a": 4.105, "c": 22.032}, "sites": [["K", "3a", 0, 0, 0], ["Bi", "3b", 0, 0, 0.5], ["S", "6c", 0, 0, 0.2382]], "relaxed_in": "r²SCAN+rVV10", "starting_structure": "a measured one from the Crystallography Open Database"}, "values": {"host_band_gap_eV": 2.14, "stable_charges": [1, -1], "further_charges_may_be_stable": true, "transition_levels": [{"charges": "+1/-1", "above_valence_band_eV": 2.08, "below_conduction_band_eV": 0.06}]}, "ground_state": {"method": "r²SCAN+rVV10", "program": "our DFT code", "energy_above_hull_meV_per_atom": 0, "magnetic_order": "none"}, "notes_on_the_results": {"notes": ["VASP then ran HSE06 on three of the defect's structures and on the perfect cell, with the atoms held. Those are the states that were stable in r²SCAN or might become so, and the hybrid hasn't tested any other charge. The valence-band top is the perfect cell's highest level, moved by r²SCAN's step from its k-point to the true top, and the gap of 2.1 eV is HSE06's by our DFT code. These values leave out spin–orbit coupling, which narrows the ground state's gap by 0.55 eV.", "As the Fermi level rises through the gap, the defect's charge goes from +1 to −1. (+1/−1) lies 2.08 eV above the valence-band top and 0.06 eV below the conduction-band bottom. It takes more than one electron at once, but there the charge 0 lies 0.06 eV higher by a hydrogen-like estimate, so near that a negative U isn't shown.", "Counting from the valence-band top, the study from r²SCAN+rVV10's energies, in the same gap, has (+1/−1) at 1.98 eV.", "At a charge of +1, it has 3 K at 2.71 to 2.74 Å and 3 Bi at 3.08 Å, where S had 3 Bi at 2.85 Å and 3 K at 3.16 Å, and lies 0.3 Å off the site. At a charge of −1, it has 1 Bi at 2.42 Å and 3 K at 2.53 to 3.38 Å, where S had 3 Bi at 2.85 Å and 3 K at 3.16 Å (of which 2 Bi are now 3.57 Å away), and lies 1.2 Å off the site.", "The level (+1/−1) lies so near the conduction-band bottom that the charge −1 may not be stable.", "The remaining notes are on the crystal's structure and ground state.", "Learned potentials relaxed some other structures of this formula and put them higher, and DFT didn't calculate them, so one may still be lower."], "on_the_method": {"known_error": "Twenty donors' levels were 0.13 eV from measured ones on average, but the eight deeper than 0.1 eV were 0.3 off and the worst 1.2."}}, "run_times": {"this_property": ["Our DFT code, r²SCAN single point, 2 runs (4 atoms): 4 s (100 k-points) and 6 s (392 k-points) on 4 vCPUs (AMD EPYC).", "Our DFT code, r²SCAN single point with band energies, 4 runs (4 atoms, 100 k-points): from 4 s (bands at 15 k-points) to 7 s (bands at 69 k-points) on 4 vCPUs (AMD EPYC), summing to 22 s.", "Our DFT code, HSE06 single point with band energies (4 atoms, 100 k-points, bands at 5 k-points): 34 s on 16 vCPUs (AMD EPYC).", "Our DFT code, r²SCAN single point with band energies (4 atoms, 196 k-points, bands at 4 k-points): 7 s on 4 vCPUs (AMD EPYC).", "Our DFT code, r²SCAN DFPT Γ-point phonons, permittivity and Born charges with their ground state (4 atoms, 196 k-points, further k-points of its own for the field's response): 22 s on 4 vCPUs (AMD EPYC).", "Our DFT code, r²SCAN DFPT Γ-point phonons with their ground state (4 atoms, 578 k-points): 13 s on 16 vCPUs (AMD EPYC).", "pydefect, finite-size charge corrections, 14 runs: 2 to 3 s each on 4 vCPUs, summing to 34 s.", "Its runs, timed or not, include those on the perfect crystal, and the semilocal search for the defect's structures."]}}